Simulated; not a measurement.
{"material": "CoAl(110) on C(111) (diamond structure)", "family": "metal films on covalent crystals", "design": {"metal": "CoAl(110)", "substrate": "diamond(111)"}, "interface": "CoAl(110) on C(111) (diamond structure)", "metal_structure": "caesium chloride", "model": "A clean film on a clean face, at 0 K. It is strained to a common cell with at least six of its atoms to a layer, and never to a smaller one or a multiple of that, even where the two lattices match, so it usually meets the face at many different sites. The work of adhesion is the work to part them, or twice the metal's surface energy if that is less. The contact angle follows from it by the Young–Dupré equation.", "method": "r²SCAN+rVV10 with PAW at 450 eV, in the DFT code. The learned potential PET-MAD searched for the face's reconstruction and the film's placing, and DFT relaxed the lowest that it found, with the ceramic's lower half held and the film's outer layers rigid. There is no dipole correction. The ceramic's surface energy is for a slab 32 Å thick, with four times the layers of the one under the film and all its atoms free, by r²SCAN+rVV10, with its own PAW datasets and a smooth cutoff centred on 450 eV, with a dipole correction and 0.05 eV of smearing. A slab half as thick gives the same within 1%. Each material's crystal, the ceramic's surface energy, the metal's and an insulator's band edges were calculated once beforehand, and aren't among this design's timed runs. The crystals and edges are from the DFT code, and a surface energy whose method isn't given above is from the DFT code.", "check_against_measurements": {"summary": "This method failed its check. The work of adhesion was compared with published wetting, mostly read at second hand. Nearly all is of liquid drops, whose works were divided by 0.78, the median ratio of the liquids' measured tensions to the calculated surface energies. On 27 pairs, changes were 0.65 J/m² off, where 0.45 was allowed and predicting none gives 0.61, and the values were 0.7 J/m² too high on average, perhaps because the measured faces were oxidised. Changes of metal on one crystal were 0.44 off, against 0.70, and changes of crystal 0.92, against 0.36. The angle was not scored, and the height and the barrier are unchecked. Only six of the listed crystals were compared, and no film of Sb, Bi or a compound.", "properties": {}}, "warnings": ["The film is perfectly ordered, and none of its elements is let gather at a face. Its contact angle is only formal."], "caution": "Some of these results are doubtful; see the notes after them.", "work_of_adhesion_J_per_m2": 1.79, "work_to_part_J_per_m2": 1.79, "work_to_part_before_sides_relax_J_per_m2": 3.02, "work_to_part_by_PET_MAD_J_per_m2": 1.24, "given_back_as_sides_relax_J_per_m2": {"film": 0.35, "ceramic": 0.87}, "contact_angle_degrees": 109, "metal_surface_energy_J_per_m2": 2.67, "ceramic_surface_energy_mean_of_both_faces_J_per_m2": 4.15, "first_layer_above_highest_ceramic_atom_angstrom": 1.88, "first_layer_to_nearest_ceramic_atom": {"Al–C": {"least_angstrom": 2.03, "mean_angstrom": 2.31, "film_atoms": 5, "film_atoms_near_the_least": 4, "near_means_within_angstrom": 0.35}, "Co–C": {"least_angstrom": 1.96, "mean_angstrom": 2.2, "film_atoms": 5, "film_atoms_near_the_least": 4, "near_means_within_angstrom": 0.35}}, "in_the_top_angstrom_of_a_cell_of_the_bare_face": "4 C", "area_angstrom2": 54.8, "film_principal_strains": [0.035, -0.0566], "angle_as_laid_between_film_shortest_in_plane_bond_and_face_shortest_repeat_degrees": 21.1, "k_mesh": [4, 3, 1], "electron_barrier_with_HSE06_edges_eV": 4.02, "ceramic_HSE06_gap_on_its_mesh_eV": 5.34, "barrier_range_over_the_middle_atoms_eV": 0.3, "barrier_definition": "The bulk's HSE06 conduction edge, lined up on the electrostatic potential at the slab's middle atoms, less the slab's r²SCAN+rVV10 Fermi level. The range is the span of those atoms' line-ups. That span is between single sites of a thin, relaxed slab, and isn't the mean's error. In 173 test designs the innermost atoms alone moved the mean by at most about 0.25 eV.", "bulk_HSE06_and_r2SCAN_edges_seconds_on_16_CPUs": 7, "crystals": ["CoAl is indexed in Pm-3m, with a = 2.818 Å, as DFT relaxed it. It started from the Materials Project's entry mp-284, which PET-MAD relaxed first."], "structure_relaxed_by_PET_MAD": {"cell_angstrom": [[6.29, 2.179, 0.0], [-0.0, 8.715, 0.0], [0.0, 0.0, 26.247]], "elements": ["C", "C", "C", "C", "C", "C", "C", "C", "C", "C", "C", "C", "C", "C", "C", "C", "C", "C", "C", "C", "C", "C", "C", "C", "C", "C", "C", "C", "C", "C", "C", "C", "C", "C", "C", "C", "C", "C", "C", "C", "C", "C", "C", "C", "C", "C", "C", "C", "C", "C", "C", "C", "C", "C", "C", "C", "C", "C", "C", "C", "C", "C", "C", "C", "C", "C", "C", "C", "C", "C", "C", "C", "C", "C", "C", "C", "C", "C", "C", "C", "Al", "Al", "Al", "Al", "Al", "Co", "Co", "Co", "Co", "Co", "Al", "Al", "Al", "Al", "Al", "Co", "Co", "Co", "Co", "Co", "Al", "Al", "Al", "Al", "Al", "Co", "Co", "Co", "Co", "Co", "Al", "Al", "Al", "Al", "Al", "Co", "Co", "Co", "Co", "Co"], "positions_angstrom": [[3.088, 1.123, 5.502], [4.346, 3.302, 5.502], [5.604, 5.48, 5.502], [0.572, 5.48, 5.502], [1.83, 7.659, 5.502], [5.7, 9.783, 6.195], [0.668, 1.068, 6.195], [1.926, 3.247, 6.195], [3.184, 5.425, 6.195], [4.442, 7.604, 6.195], [1.863, 9.094, 5.5], [3.121, 2.557, 5.5], [4.379, 4.736, 5.5], [5.637, 6.915, 5.5], [0.605, 6.915, 5.5], [4.274, 9.154, 6.2], [5.532, 2.618, 6.2], [0.5, 2.618, 6.2], [1.758, 4.796, 6.2], [3.016, 6.975, 6.2], [1.195, 0.762, 7.734], [2.453, 2.941, 7.734], [3.711, 5.12, 7.734], [4.969, 7.299, 7.734], [6.227, 9.478, 7.734], [3.811, 9.421, 7.754], [5.069, 2.884, 7.754], [0.037, 2.884, 7.754], [1.295, 5.063, 7.754], [2.553, 7.242, 7.754], [0.0, 0.0, 8.259], [1.258, 2.179, 8.259], [2.516, 4.358, 8.259], [3.774, 6.537, 8.259], [5.032, 8.715, 8.259], [2.516, 8.715, 8.259], [3.774, 2.179, 8.259], [5.032, 4.358, 8.259], [-0.0, 4.358, 8.259], [1.258, 6.537, 8.259], [-0.004, 0.002, 9.914], [1.255, 2.181, 9.908], [2.513, 4.36, 9.909], [3.771, 6.539, 9.911], [5.028, 8.718, 9.913], [2.508, 8.72, 9.741], [3.767, 2.184, 9.74], [5.023, 4.362, 9.742], [-0.005, 4.362, 9.743], [1.25, 6.543, 9.74], [2.566, 1.424, 10.309], [3.821, 3.604, 10.323], [5.084, 5.781, 10.316], [0.051, 5.784, 10.321], [1.308, 7.96, 10.317], [4.982, 10.195, 10.346], [6.24, 3.66, 10.341], [1.214, 3.66, 10.347], [2.467, 5.839, 10.334], [3.725, 8.019, 10.342], [1.922, 1.791, 12.697], [3.224, 3.948, 12.815], [4.464, 6.162, 12.709], [5.719, 8.288, 12.764], [0.672, 8.326, 12.688], [4.504, 1.759, 11.836], [5.757, 3.933, 11.836], [0.742, 3.937, 11.84], [2.01, 6.1, 11.83], [3.242, 8.302, 11.848], [0.595, 1.086, 12.707], [1.83, 3.303, 12.814], [3.138, 5.458, 12.689], [4.387, 7.637, 12.68], [5.63, 9.853, 12.761], [3.044, 1.151, 11.826], [4.314, 3.312, 11.835], [5.589, 5.496, 11.828], [0.552, 5.492, 11.83], [1.813, 7.664, 11.842], [4.408, 9.565, 14.784], [5.681, 13.43, 14.752], [6.955, 8.575, 14.782], [8.213, 12.532, 14.749], [9.44, 16.501, 14.749], [5.054, 15.897, 14.49], [6.306, 10.96, 14.496], [7.59, 14.869, 14.757], [8.827, 10.161, 14.84], [3.771, 11.992, 14.758], [3.802, 7.543, 16.73], [5.062, 11.47, 16.725], [6.299, 15.385, 16.725], [7.56, 10.597, 16.731], [8.825, 14.517, 16.755], [5.681, 9.07, 16.74], [6.941, 12.979, 16.75], [8.196, 16.896, 16.769], [9.458, 12.14, 16.768], [4.422, 13.876, 16.75], [4.424, 9.505, 18.755], [5.682, 13.427, 18.755], [6.94, 8.633, 18.755], [8.198, 12.555, 18.755], [9.455, 16.477, 18.755], [5.053, 15.824, 18.755], [6.31, 11.03, 18.755], [7.568, 14.952, 18.755], [8.826, 10.158, 18.755], [3.795, 11.902, 18.755], [3.795, 7.544, 20.747], [5.052, 11.466, 20.747], [6.31, 15.388, 20.747], [7.568, 10.594, 20.747], [8.826, 14.516, 20.747], [5.682, 9.069, 20.747], [6.94, 12.991, 20.747], [8.198, 16.913, 20.747], [9.455, 12.119, 20.747], [4.424, 13.862, 20.747]]}, "structure_relaxed_by_DFT": {"cell_angstrom": [[6.29, 2.179, 0.0], [-0.0, 8.715, 0.0], [0.0, 0.0, 26.247]], "elements": ["C", "C", "C", "C", "C", "C", "C", "C", "C", "C", "C", "C", "C", "C", "C", "C", "C", "C", "C", "C", "C", "C", "C", "C", "C", "C", "C", "C", "C", "C", "C", "C", "C", "C", "C", "C", "C", "C", "C", "C", "C", "C", "C", "C", "C", "C", "C", "C", "C", "C", "C", "C", "C", "C", "C", "C", "C", "C", "C", "C", "C", "C", "C", "C", "C", "C", "C", "C", "C", "C", "C", "C", "C", "C", "C", "C", "C", "C", "C", "C", "Al", "Al", "Al", "Al", "Al", "Co", "Co", "Co", "Co", "Co", "Al", "Al", "Al", "Al", "Al", "Co", "Co", "Co", "Co", "Co", "Al", "Al", "Al", "Al", "Al", "Co", "Co", "Co", "Co", "Co", "Al", "Al", "Al", "Al", "Al", "Co", "Co", "Co", "Co", "Co"], "positions_angstrom": [[3.088, 1.123, 5.502], [4.346, 3.302, 5.502], [5.604, 5.48, 5.502], [0.572, 5.48, 5.502], [1.83, 7.659, 5.502], [5.7, 9.783, 6.195], [0.668, 1.068, 6.195], [1.926, 3.247, 6.195], [3.184, 5.425, 6.195], [4.442, 7.604, 6.195], [1.863, 9.094, 5.5], [3.121, 2.557, 5.5], [4.379, 4.736, 5.5], [5.637, 6.915, 5.5], [0.605, 6.915, 5.5], [4.274, 9.154, 6.2], [5.532, 2.618, 6.2], [0.5, 2.618, 6.2], [1.758, 4.796, 6.2], [3.016, 6.975, 6.2], [1.195, 0.762, 7.734], [2.453, 2.941, 7.734], [3.711, 5.12, 7.734], [4.969, 7.299, 7.734], [6.227, 9.478, 7.734], [3.811, 9.421, 7.754], [5.069, 2.884, 7.754], [0.037, 2.884, 7.754], [1.295, 5.063, 7.754], [2.553, 7.242, 7.754], [0.0, 0.0, 8.259], [1.258, 2.179, 8.259], [2.516, 4.358, 8.259], [3.774, 6.537, 8.259], [5.032, 8.715, 8.259], [2.516, 8.715, 8.259], [3.774, 2.179, 8.259], [5.032, 4.358, 8.259], [0.0, 4.358, 8.259], [1.258, 6.537, 8.259], [-0.002, 0.001, 9.908], [1.258, 2.18, 9.907], [2.514, 4.359, 9.904], [3.772, 6.538, 9.904], [5.03, 8.717, 9.908], [2.509, 8.72, 9.736], [3.766, 2.184, 9.736], [5.022, 4.362, 9.74], [-0.005, 4.362, 9.74], [1.249, 6.542, 9.734], [2.569, 1.423, 10.308], [3.819, 3.604, 10.323], [5.084, 5.78, 10.316], [0.052, 5.784, 10.319], [1.309, 7.96, 10.315], [4.983, 10.195, 10.345], [6.241, 3.66, 10.342], [1.216, 3.659, 10.349], [2.464, 5.84, 10.332], [3.726, 8.018, 10.342], [1.926, 1.785, 12.683], [3.232, 3.946, 12.811], [4.468, 6.156, 12.682], [5.729, 8.287, 12.757], [0.674, 8.324, 12.677], [4.508, 1.755, 11.833], [5.763, 3.926, 11.836], [0.748, 3.936, 11.846], [2.019, 6.096, 11.816], [3.246, 8.3, 11.843], [0.601, 1.086, 12.688], [1.837, 3.297, 12.81], [3.144, 5.456, 12.678], [4.395, 7.634, 12.68], [5.628, 9.851, 12.758], [3.047, 1.148, 11.812], [4.32, 3.308, 11.84], [5.594, 5.495, 11.829], [0.558, 5.491, 11.826], [1.819, 7.659, 11.836], [4.408, 9.58, 14.752], [5.683, 13.427, 14.723], [6.957, 8.559, 14.751], [8.206, 12.544, 14.713], [9.45, 16.486, 14.71], [5.029, 15.907, 14.48], [6.335, 10.945, 14.482], [7.59, 14.885, 14.732], [8.829, 10.158, 14.784], [3.776, 11.968, 14.735], [3.798, 7.55, 16.698], [5.066, 11.474, 16.693], [6.3, 15.38, 16.692], [7.568, 10.589, 16.698], [8.828, 14.516, 16.716], [5.683, 9.07, 16.698], [6.942, 12.966, 16.718], [8.199, 16.892, 16.735], [9.457, 12.141, 16.737], [4.424, 13.889, 16.717], [4.425, 9.506, 18.727], [5.683, 13.428, 18.727], [6.941, 8.634, 18.727], [8.199, 12.556, 18.727], [9.457, 16.478, 18.727], [5.054, 15.824, 18.727], [6.312, 11.031, 18.727], [7.57, 14.953, 18.727], [8.828, 10.159, 18.727], [3.796, 11.902, 18.727], [3.796, 7.545, 20.72], [5.054, 11.467, 20.72], [6.312, 15.388, 20.72], [7.57, 10.595, 20.72], [8.828, 14.517, 20.72], [5.683, 9.07, 20.72], [6.941, 12.992, 20.72], [8.199, 16.914, 20.72], [9.457, 12.12, 20.72], [4.425, 13.863, 20.72]]}, "notes_on_the_results": {"warnings": ["The ceramic's top, from which the height is taken, is at its highest C, and 0.25 Å above the bare face's. Of the atoms in its outer 1 Å, 10 of 20 C have risen by 0.12 to 0.25 Å. The rest have kept their heights within 0.1 Å.", "The film lies on a thinner slab than the surface energy is for, and wasn't tried on a thicker one."]}, "run_times": ["search of a film's placings with PET-MAD (120 atoms): 70 s on 16 vCPUs (Intel Xeon).", "r²SCAN+rVV10 relaxation of a slab, 5 runs (40 to 120 atoms): 49 to 122 s each on 16 vCPUs (AMD EPYC).", "r²SCAN+rVV10 levels of a slab (120 atoms): 96 s on 16 vCPUs (Intel Xeon)."]}